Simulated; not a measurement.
{"formula": "Sr2AgAu4Ge3", "space_group": "P-4m2", "property": "electric field gradients and quadrupole couplings", "method": {"name": "r²SCAN", "program": "dft", "known_error": "These runs use's own PAW data, which differ from the ground state's."}, "notes": ["The gradients are for atoms at rest. Vzz is the tensor's principal value of largest size. A coupling is the size of eQVzz/h, for the isotope's tabulated quadrupole moment Q (Stone, IAEA, INDC(NDS)-0833, 2021). A site's number counts its element's sites in the structure's order.", "Spin–orbit coupling is left out, which can move the gradients at and beside Au. In our tests it moved some heavy elements' by next to nothing, and Bi's in Bi₂Se₃ by over half."], "caution": "Some of these results are doubtful; see the notes after them.", "structure": {"cell": {"a": 4.534, "c": 10.615}, "sites": [["Sr", "2g", 0, 0.5, 0.2525], ["Ag", "1a", 0, 0, 0], ["Au", "1c", 0.5, 0.5, 0.5], ["Au", "1d", 0, 0, 0.5], ["Au", "2g", 0, 0.5, 0.8629], ["Ge", "1b", 0.5, 0.5, 0], ["Ge", "2g", 0, 0.5, 0.6268]], "relaxed_in": "r²SCAN", "starting_structure": "a calculated one from the Alexandria database"}, "values": {"sites": {"Sr": {"Vzz_1e21_V_per_m2": 0.81, "asymmetry": 0.89, "isotope": "87Sr", "quadrupole_coupling_size_MHz": 5.96, "highest_NQR_line_MHz": 0.926}, "Ag": {"Vzz_1e21_V_per_m2": 6.17, "asymmetry": 0.0}, "Au1": {"Vzz_1e21_V_per_m2": -0.27, "asymmetry": 0.0, "Vzz_axis": "along c", "isotope": "197Au", "quadrupole_coupling_size_MHz": 3.63, "highest_NQR_line_MHz": 1.81}, "Au2": {"Vzz_1e21_V_per_m2": -0.81, "asymmetry": 0.0, "Vzz_axis": "along c", "isotope": "197Au", "quadrupole_coupling_size_MHz": 10.7, "highest_NQR_line_MHz": 5.34}, "Au3": {"Vzz_1e21_V_per_m2": 17.5, "asymmetry": 0.04, "Vzz_axis": "at right angles to c", "isotope": "197Au", "quadrupole_coupling_size_MHz": 232, "highest_NQR_line_MHz": 116}, "Ge1": {"Vzz_1e21_V_per_m2": -1.74, "asymmetry": 0.0, "isotope": "73Ge", "quadrupole_coupling_size_MHz": 8.24, "highest_NQR_line_MHz": 1.37}, "Ge2": {"Vzz_1e21_V_per_m2": -0.39, "asymmetry": 0.85, "isotope": "73Ge", "quadrupole_coupling_size_MHz": 1.87, "highest_NQR_line_MHz": 0.292}}}, "ground_state": {"method": "r²SCAN", "program": "dft", "energy_above_hull_meV_per_atom": 19, "magnetic_order": "none"}, "notes_on_the_results": {"notes": ["At Au1, a coarser mesh of k-points changes the gradient by 12%.", "By Löwdin's projections in the DFT code, Au1's d orbitals hold 9.61 electrons, and dxy + dx²−y² − (dxz + dyz)/2 − dz² is 0.00, with z along the axis of Vzz; Au2's d orbitals hold 9.61 electrons, and dxy + dx²−y² − (dxz + dyz)/2 − dz² is +0.02, with z along the axis of Vzz; Au3's d orbitals hold 9.62 electrons, and dxy + dx²−y² − (dxz + dyz)/2 − dz² is −0.05, with z along the axis of Vzz. These counts move charge from anions to cations, so they compare only between sites with like neighbours, and to about 0.03 electron. A positive imbalance makes Vzz more positive, but uneven p orbitals, which aren't counted, often outweigh it.", "The gradient at Au1, Au2 and Au3 is less sure than the known error says. Those of linear gold(I) were 11 to 38% too small, and those of square-planar gold(III) up to 1.9 mm/s off, most of all where the measured one is near zero.", "At Sr, Ag, Ge1 and Ge2, a coarser mesh of k-points may change the gradient by up to a quarter, or by 0.04 × 10²¹ V/m² where it is small.", "Where the asymmetry is near 1, Vzz's sign and axis say little."]}, "run_times": {"this_property": ["r²SCAN single point with electric field gradients (10 atoms, 1,800 k-points): 2.8 min on 4 vCPUs (Intel Xeon).", "r²SCAN single point with electric field gradients on a coarser k-mesh as a check (10 atoms, 800 k-points): 56 s on 4 vCPUs (Intel Xeon).", "r²SCAN single point (10 atoms, 384 k-points): 49 s on 4 vCPUs (AMD EPYC).", "Together these used 18 vCPU-minutes."]}}